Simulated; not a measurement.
{"formula": "Cu2ZnGeTe4", "space_group": "I-4", "property": "point defect", "of": {"defect": "Cu on Zn's site"}, "method": {"name": "r²SCAN+rVV10 supercell at one k-point, searched from several starting structures in PBEsol, corrected for its size, and set against HSE06's band edges", "program": "VASP 6.6.1, with our DFT code for the band edges and the permittivity, and pydefect 0.10.1 for the correction", "known_error": "This sort of defect wasn't checked systematically, but donors' levels deeper than 0.1 eV were 0.4 eV from measured ones on average, and anion vacancies' 0.6 eV; formation energies were 0.5 eV off for Schottky and Frenkel pairs, nearly all in halides, and a like calculation of neutral oxygen vacancies was 0.8 eV off; those tests had no host whose gap r²SCAN closes."}, "notes": ["Where Cu has a partly filled d or f shell, its levels are less sure, since r²SCAN misplaces such a shell.", "The remaining notes are on the crystal's structure and ground state.", "r²SCAN+rVV10 puts Cu's and Ag's filled d levels too high, so such a compound's gap is typically 0.6 to 1.1 eV too narrow, and can close."], "caution": "Some of these results are doubtful; see the notes after them.", "values": {"host_band_gap_eV": 0.55, "stable_charges": [0, -1], "transition_levels": [{"charges": "0/-1", "above_valence_band_eV": 0.02, "below_conduction_band_eV": 0.53, "kind": "shallow acceptor"}], "formation_energy_with_fermi_level_at_valence_band_top_eV": {"0": 0.27, "-1": 0.29}, "formation_energy_with_fermi_level_in_mid_gap_eV": 0.02, "growth_for_these_energies": {"favours_the_defect": "most", "chemical_potentials_from_elements_at_0_K_eV": {"Cu": -0.13, "Zn": -0.93}, "in_equilibrium_with": ["the phases into which the crystal would decompose, in its place", "solid Cu₃GeTe₄ (structure by analogy)"]}}, "structure": {"cell": {"a": 5.991, "c": 11.923}, "sites": [["Cu", "2a", 0, 0, 0], ["Cu", "2c", 0, 0.5, 0.25], ["Zn", "2b", 0, 0, 0.5], ["Ge", "2d", 0, 0.5, 0.75], ["Te", "8g", 0.239, 0.2491, 0.1236]], "relaxed_in": "r²SCAN+rVV10", "starting_structure": "a calculated one from the Materials Project"}, "ground_state": {"method": "r²SCAN+rVV10", "program": "our DFT code", "energy_above_hull_meV_per_atom": 11, "magnetic_order": "none"}, "notes_on_the_results": {"notes": ["Charges from +1 to −3 were calculated, in a supercell of 48 atoms whose images lie 11.2 Å apart. There, at one mean-value k-point, away from Γ, VASP relaxed 13 defect structures with PBEsol, and then, with r²SCAN+rVV10, the best at each charge that the defect held. A relaxation stops, often at its first step in the second functional, once it is predicted to gain under 4 meV more in the first or 8 meV in the second, and that gain is counted. One that runs out of steps may have up to 50 meV left. The size correction (after Kumagai and Oba) uses a static permittivity of 14.5 to 14.8 by axis, from our DFT code's perturbation theory with r²SCAN. That functional gives this crystal a direct gap of only 0.22 eV, so the permittivity is a rough one, from a coarse k-mesh that avoids the points of high symmetry.", "Aligned by the mean electrostatic potential, HSE06's valence-band top lies 0.38 eV below r²SCAN+rVV10's, and its conduction-band bottom 0.12 eV above r²SCAN+rVV10's, whose gap is 0.05 eV with the supercell's settings. Since its bands meet or nearly do, r²SCAN+rVV10's edges needn't be the same states as HSE06's, so whatever rests on them is rough. Spin–orbit coupling is left out, and may narrow that gap by up to a few tenths of an eV. Unless it is said below, a deep level stays put while those edges move, so its depth changes by that edge's shift.", "The level (0/−1) is shallow: no deeper state of its hole was found by a search that began in PBEsol, and a hydrogen-like model with a calculated band mass of 0.33 free-electron masses binds it by roughly 0.021 eV.", "At a charge of −1, it has 4 Te at 2.53 Å, where Zn had 4 Te at 2.62 Å.", "These energies put the crystal 11 meV per atom above its competing phases of other formulas, which is within the functional's error, so it is taken as level with them, which narrows the chemical potentials' range or fixes them.", "With the Fermi level less than 0.25 eV below the conduction-band bottom its energy is below zero, so it would form until it had pushed the Fermi level back.", "With so narrow a gap in r²SCAN the bands are far from parabolic, so the band mass is rough, and so is a shallow level's depth. Only the nearest neighbours are listed, so longer bonds may be left out."]}, "run_times": {"this_property": ["Our DFT code, r²SCAN single point, 2 runs (8 atoms): 10 s (4×4×4 k-mesh) and 24 s (432 k-points) on 4 vCPUs (AMD EPYC).", "Our DFT code, r²SCAN single point with band energies (8 atoms, 200 k-points, bands at 162 k-points): 18 s on 16 vCPUs (AMD EPYC).", "Our DFT code, r²SCAN single point with band energies, 3 runs (8 atoms): from 11 s (5×5×5 k-mesh, bands at 4 k-points) to 15 s (200 k-points, bands at 3 k-points) on 4 vCPUs (AMD EPYC), summing to 41 s.", "Our DFT code, HSE06 single point with band energies, 2 runs (8 atoms, 75 k-points, bands at 3 k-points): 68 to 72 s each on 16 vCPUs (AMD EPYC).", "Our DFT code, HSE06 single point (8 atoms, 75 k-points): 43 s on 16 vCPUs (AMD EPYC).", "Our DFT code, r²SCAN DFPT permittivity and Born charges with their ground state (8 atoms, 4×4×4 k-mesh): 3.2 min on 16 vCPUs (AMD EPYC).", "Our DFT code, r²SCAN DFPT Γ-point phonons with their ground state (8 atoms, 4×4×4 k-mesh): 11 min on 16 vCPUs (AMD EPYC).", "pydefect, finite-size charge corrections, 12 runs: 2 to 3 s each on 4 vCPUs (AMD EPYC), summing to 30 s.", "Its runs, timed or not, include those on the perfect crystal, and any on an element, but not those behind its hull of competing phases."]}}